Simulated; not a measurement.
{"title": "H* + H* → H₂(g), at two bonded surface atoms (B–H and N–H) on GaN(10-10)", "sort": "recombinative desorption", "process": "epitaxy on GaN from the vapour, or its doping, pretreatment or contamination", "equation": "H* + H* → H₂(g)", "surface": "GaN(10-10): the unreconstructed m-plane. It is clean but for the reacting site. The site is two bonded surface atoms (B and N), which each bear H. In the equation, * marks a group on the surface.", "series": [{"series": "recombinative desorption, as the site's atoms change (reaction: H* + H* → H₂(g); crystal: GaN; face: (10-10); cover of the other sites: none; site: two bonded surface atoms)", "what_changes": "the site's atoms", "here": "at two bonded surface atoms (B–H and N–H)"}, {"series": "recombinative desorption, as the reaction changes (crystal: GaN; face: (10-10); cover of the other sites: none; site: two bonded surface atoms; site's atoms: B and N)", "what_changes": "the reaction", "here": "H* + H* → H₂(g), at two bonded surface atoms (B–H and N–H)"}], "method": {"slab": "The slab has 6 atomic layers, and was built at the bulk's r²SCAN+rVV10 lattice constants. Its lowest two layers are held, as is the underside's ending of H. The top's reconstruction and cover were chosen, and weren't tested against others. For this record DFT relaxed all but the 48 held atoms of the slab's 114 (Ga₄₇BN₄₈H₁₈), in a periodic cell of 12.71 by 10.35 Å at 90° (1.32 nm²) that is 22.5 Å high.", "dft": "Plane-wave PAW DFT in our DFT code, with a cutoff of 510 eV (around which the plane waves fade out), a 2×2 mesh of k-points shifted from Γ by 0.5 and 0.5 of a step, Gaussian smearing of 0.02 eV and a dipole correction. Each gas is one molecule in a box, at the same cutoff. Structures were converged on r²SCAN+rVV10's own forces, to 0.03 eV/Å unless a doubt says otherwise, by our optimiser, in which a learned potential only chooses the next point. Each energy is then a single point with a search for lower electronic states, magnetic ones included. The values in HSE06-D3(BJ), rev-vdW-DF2, RPBE and ωB97M-V are such single points on r²SCAN+rVV10's structures, and not those methods' own minima or saddles. RPBE has no dispersion term, so can put a state that dispersion binds, as it does a large adsorbed molecule, far too high.", "search": "Paths were searched with the potential PET-MAD (PET-MAD-S 1.6, learned from r²SCAN without spin), with D3(BJ) added. From 1 choice of reacting atoms it relaxed 95 poses with the bonds half made, tried to climb from 1 of them to saddles, and drove the bonds from 10 other starts, and found 11 paths, repeats included. One of the lowest paths was then tried in DFT. Each saddle has a negative curvature in DFT, and was followed down on both sides. A lower path, or another reaction altogether, may exist.", "zero_point_terms": "They are harmonic, from the vibrations of 8 atoms at and around the reacting bonds, with all the others held. Each is for r²SCAN+rVV10's own states, and needn't suit a method whose value is between others.", "warnings": "The optimiser's points go through the program's interface for dynamics, which can warn of a trajectory's energy whenever the search jumps to an unrelated structure. A real change of electronic state at a given structure shows against its single point, and is then listed as a doubt."}, "known_errors": ["This sort of step missed our check against measurements. Against 6 measured barriers to the desorption of H₂ from Si, Ge and diamond, and of HCl and HBr from Ge, with zero-point terms added and the lowest of our mechanisms for each, r²SCAN+rVV10 was off by 0.33 eV on average (15% of their mean size), and too high in 4. On the same structures the error was 0.34 eV (15%) in HSE06-D3(BJ), 0.43 eV (19%) in rev-vdW-DF2, 0.49 eV (21%) in RPBE. Of 8 differences over 0.3 eV between those cases, r²SCAN+rVV10 had the right sign in 8, and was off by 0.63 eV (39%) on average. Most of the references rest on desorption peaks with an assumed prefactor, and are uncertain by about 15%. The largest misses, on diamond, are each for one mechanism. ", "In 94 random steps of this kind, a second search with two to four times the tries found a path more than 0.1 eV lower, or one with no barrier, in 6, where barriers averaged 1.0 eV. Six slower ones hadn't ended, and neither search can find a mechanism that wasn't among its routes.", "On our structures, mostly of non-metals, VASP's single points repeated 133 of r²SCAN+rVV10's barriers to 0.008 eV on average (1% of their mean size), and 159 reaction energies to 0.012 eV (1%). A finer k-mesh moved such values by under 0.01 eV on average (under 1%), and by 0.17 eV at most.", "Energies are electronic ones, extrapolated to no smearing, with no zero-point, thermal or entropy terms and no spin–orbit coupling. They hold for this slab and coverage, and the slab's size wasn't varied for this case."], "reacting_bonds": {"site_and_mechanism": "the two groups join and leave", "bonds_to_form": ["H113–H114"], "bonds_to_break": ["B2–H113", "N6–H114"]}, "outcome": "One saddle was found on the path.", "values": [{"quantity": "barrier", "definition": "The energy of the saddle less that of the surface before the step.", "eV": {"r²SCAN+rVV10": 2.03, "HSE06-D3(BJ)": 2.08, "rev-vdW-DF2": 1.98, "RPBE": 2.0, "ωB97M-V": 2.19}, "agreement": "The slab's 4 methods with dispersion span 0.21 eV, or 10% of r²SCAN+rVV10's value.", "zero_point_term_to_add_eV": {"r²SCAN+rVV10": -0.18}}, {"quantity": "reverse barrier", "definition": "The energy of the saddle less that of the path's end.", "eV": {"r²SCAN+rVV10": 1.34, "HSE06-D3(BJ)": 1.3, "rev-vdW-DF2": 1.39, "RPBE": 1.48, "ωB97M-V": 1.51}, "agreement": "The slab's 4 methods with dispersion span 0.21 eV, or 16% of r²SCAN+rVV10's value.", "zero_point_term_to_add_eV": {"r²SCAN+rVV10": 0.05}}, {"quantity": "reaction energy", "definition": "The energy of the products apart less that of the surface before the step. It's negative where the step releases energy. The surface after is the lowest of 2 relaxed forms.", "eV": {"r²SCAN+rVV10": 0.78, "HSE06-D3(BJ)": 0.9, "rev-vdW-DF2": 0.67, "RPBE": 0.48, "ωB97M-V": 0.79}, "agreement": "The slab's 4 methods with dispersion agree on the sign, and span 0.23 eV, or 29% of r²SCAN+rVV10's value. RPBE, without dispersion, has the same sign as r²SCAN+rVV10.", "zero_point_term_to_add_eV": {"r²SCAN+rVV10": -0.3}}, {"quantity": "reaction energy before anything leaves", "definition": "The energy of the path's end less that of the surface before the step.", "eV": {"r²SCAN+rVV10": 0.69, "HSE06-D3(BJ)": 0.79, "rev-vdW-DF2": 0.59, "RPBE": 0.52, "ωB97M-V": 0.68}, "agreement": "The slab's 4 methods with dispersion agree on the sign, and span 0.20 eV, or 29% of r²SCAN+rVV10's value. RPBE, without dispersion, has the same sign as r²SCAN+rVV10.", "zero_point_term_to_add_eV": {"r²SCAN+rVV10": -0.23}}, {"quantity": "desorption energy of what leaves", "definition": "The energy of the products apart less that of the path's end. It includes the surface's relaxation afterwards, and no barrier to it was searched for.", "eV": {"r²SCAN+rVV10": 0.09, "HSE06-D3(BJ)": 0.11, "rev-vdW-DF2": 0.08, "RPBE": -0.04, "ωB97M-V": 0.11}, "agreement": "The slab's 4 methods with dispersion agree on the sign, and span 0.03 eV. RPBE, without dispersion, has the opposite sign to r²SCAN+rVV10.", "zero_point_term_to_add_eV": {"r²SCAN+rVV10": -0.07}}], "rate_constants": {"about": "log₁₀ of rates in s⁻¹ over one saddle at one site, by harmonic transition-state theory. Each takes its method's energies, and r²SCAN+rVV10's quantum vibrations of the atoms that the zero-point terms cover, with those under 50 cm⁻¹ raised to that. The spread is that of the methods with dispersion. It isn't the whole error, since tunnelling, other paths, anharmonic motion and the other atoms' entropy are left out. None is given where a barrier is too low for the theory, or from a molecule that the method binds by under 3kT. They haven't been checked against measurements, and aren't rates of growth or etching.", "tables": [{"of": "From the surface before the step over the saddle.", "rates": [{"celsius": 700, "log10_per_second": {"r²SCAN+rVV10": 3.6, "HSE06-D3(BJ)": 3.4, "rev-vdW-DF2": 3.9, "RPBE": 3.8, "ωB97M-V": 2.8}, "spread_in_decades": 1.1}, {"celsius": 900, "log10_per_second": {"r²SCAN+rVV10": 5.3, "HSE06-D3(BJ)": 5.1, "rev-vdW-DF2": 5.5, "RPBE": 5.4, "ωB97M-V": 4.6}, "spread_in_decades": 0.9}, {"celsius": 1100, "log10_per_second": {"r²SCAN+rVV10": 6.5, "HSE06-D3(BJ)": 6.3, "rev-vdW-DF2": 6.7, "RPBE": 6.6, "ωB97M-V": 5.9}, "spread_in_decades": 0.8}]}]}, "states": {"about": "All of these are r²SCAN+rVV10's, unless a key names another method. An atom's number is its place in the cell, and a bonded neighbour is any atom within about 1.3 times the sum of the covalent radii, which at a saddle can be a mere contact. Energies count from the surface before the step, with any arriving gas far away. An imaginary wavenumber is from DFT's curvature along a direction that the optimiser's model gave, so its size is a lower limit. Stiff vibrations are the harmonic ones above 1300 cm⁻¹, of the atoms around the reacting bonds alone. A slab's gap and edges are those of the whole thin slab at its k-points, surface states and underside included, so they aren't the material's own. Those points omit Γ, so they can overstate even the slab's gap, and serve only to compare states. Where a molecule has no bound empty level, its LUMO is a state of its box. The dipole is the whole cell's, and is positive where its positive end is on top.", "in_order": [{"state": "the surface before the step", "is": "a minimum", "energy_eV": 0.0, "lengths_Å": {"H113–H114": 2.22, "B2–H113": 1.21, "N6–H114": 1.02}, "stiff_vibrations_per_cm": [2451, 3461], "bonded_neighbours_Å": {"B2": "H113 1.21, N6 1.64, N23 1.64, N22 1.64", "N6": "H114 1.02, B2 1.64, Ga26 1.96, Ga27 1.96", "H113": "B2 1.21", "H114": "N6 1.02"}, "bader_charges_e": {"B2": 2.12, "N6": -1.59, "H113": -0.67, "H114": 0.36}, "gap_eV": {"r²SCAN+rVV10": 2.62, "HSE06-D3(BJ)": 3.45}, "band_edges_from_the_vacuum_eV": {"r²SCAN+rVV10": {"highest_filled": -5.81, "lowest_empty": -3.19}, "HSE06-D3(BJ)": {"highest_filled": -6.22, "lowest_empty": -2.77}}, "dipole_e_Å": 0.2}, {"state": "the path's start", "is": "a minimum", "energy_eV": 0.0, "lengths_Å": {"H113–H114": 2.22, "B2–H113": 1.21, "N6–H114": 1.02}}, {"state": "the saddle", "is": "a saddle", "energy_eV": 2.03, "lengths_Å": {"H113–H114": 0.97, "B2–H113": 1.46, "N6–H114": 1.46}, "angles_deg": {"B2–H113–H114": 68, "N6–H114–H113": 138}, "imaginary_wavenumber_per_cm": 1352, "stiff_vibrations_per_cm": [1917, 2051], "bonded_neighbours_Å": {"B2": "H114 1.41, H113 1.46, N6 1.54, N22 1.59, N23 1.59", "N6": "B2 1.54, Ga26 1.90, Ga27 1.90", "H113": "H114 0.97, B2 1.46", "H114": "H113 0.97, B2 1.41"}, "bader_charges_e": {"B2": 2.23, "N6": -1.81, "H113": -0.38, "H114": 0.27}, "gap_eV": {"r²SCAN+rVV10": 2.49, "HSE06-D3(BJ)": 3.32}, "dipole_e_Å": 0.21}, {"state": "the path's end", "is": "a minimum", "energy_eV": 0.69, "lengths_Å": {"H113–H114": 0.75, "B2–H113": 2.98, "N6–H114": 3.31}, "stiff_vibrations_per_cm": [4349], "bonded_neighbours_Å": {"B2": "N6 1.41, N22 1.57, N23 1.57", "N6": "B2 1.41, Ga27 1.90, Ga26 1.90", "H113": "H114 0.75", "H114": "H113 0.75"}, "bader_charges_e": {"B2": 2.23, "N6": -1.91, "H113": 0.02, "H114": -0.03}, "gap_eV": {"r²SCAN+rVV10": 2.62, "HSE06-D3(BJ)": 3.45}, "dipole_e_Å": 0.13}, {"state": "the surface after the step", "is": "a minimum", "bonded_neighbours_Å": {"B2": "N6 1.41, N23 1.57, N22 1.57", "N6": "B2 1.41, Ga26 1.90, Ga27 1.90"}, "bader_charges_e": {"B2": 2.22, "N6": -1.91}, "gap_eV": {"r²SCAN+rVV10": 2.62, "HSE06-D3(BJ)": 3.45}, "band_edges_from_the_vacuum_eV": {"r²SCAN+rVV10": {"highest_filled": -5.94, "lowest_empty": -3.32}, "HSE06-D3(BJ)": {"highest_filled": -6.34, "lowest_empty": -2.9}}, "dipole_e_Å": 0.13}, {"state": "the leaving gas", "is": "a molecule of H₂", "lengths_Å": {"H113–H114": 0.74}, "stiff_vibrations_per_cm": [4432], "bonded_neighbours_Å": {"H113": "H114 0.74", "H114": "H113 0.74"}, "bader_charges_e": {"H113": 0.0, "H114": 0.0}, "homo_lumo_gap_eV": {"r²SCAN+rVV10": 10.91, "HSE06-D3(BJ)": 11.48}}]}, "structures": {"about": "Positions in Å of the reacting groups and the atoms that hold them, with the vacuum along +z. The slab is periodic in its plane, so two bonded atoms may be printed a cell apart. The minima and saddles are r²SCAN+rVV10's.", "the path's start": "B2 4.77 2.56 13.71; N6 4.77 4.19 13.73; N22 3.39 1.99 13.00; N23 6.14 1.99 13.00; Ga26 3.16 5.07 13.00; Ga27 6.37 5.07 13.00; H113 4.77 2.19 14.86; H114 4.77 4.41 14.73", "the saddle": "B2 4.77 2.63 13.52; N6 4.77 4.17 13.63; N22 3.41 1.97 13.01; N23 6.12 1.97 13.01; Ga26 3.20 5.06 13.03; Ga27 6.34 5.06 13.03; H113 4.77 2.31 14.94; H114 4.77 3.26 14.78", "the path's end": "B2 4.77 2.72 13.34; N6 4.77 4.11 13.58; N22 3.43 1.98 13.02; N23 6.11 1.98 13.02; Ga26 3.20 5.05 13.04; Ga27 6.33 5.05 13.04; H113 4.79 1.23 15.92; H114 4.79 1.95 16.09"}, "run_times": ["relaxations with the learned potential PET-MAD and D3(BJ) (114 atoms): 67 s on 8 vCPUs (AMD EPYC).", "search for the step's paths with the learned potential PET-MAD and D3(BJ) (114 atoms): 430 s on 16 vCPUs (Intel Xeon).", "r²SCAN+rVV10 relaxation in our DFT code, with the learned potential PET-MAD choosing the steps, 3 runs (112 to 114 atoms): 82 to 372 s each on 16 vCPUs (AMD EPYC, Intel Xeon).", "r²SCAN+rVV10 single point in our DFT code, with a search for lower electronic states, 7 runs (112 to 114 atoms): 116 to 340 s each on 16 vCPUs (AMD EPYC, Intel Xeon).", "r²SCAN+rVV10 search for saddles and their ends in our DFT code, with the learned potential PET-MAD choosing the steps (114 atoms): 422 s on 16 vCPUs (AMD EPYC).", "r²SCAN+rVV10 relaxation of a molecule in our DFT code, with the learned potential PET-MAD choosing the steps (2 atoms): 19 s on 8 vCPUs (Intel Xeon).", "r²SCAN+rVV10 single point of a molecule in our DFT code, with a search for lower electronic states (2 atoms): 21 s on 8 vCPUs (AMD EPYC).", "rev-vdW-DF2 single point of a molecule in our DFT code, with a search for lower electronic states (2 atoms): 14 s on 8 vCPUs (AMD EPYC).", "RPBE single point of a molecule in our DFT code, with a search for lower electronic states (2 atoms): 8 s on 8 vCPUs (AMD EPYC).", "HSE06-D3(BJ) single point of a molecule in our DFT code, with a search for lower electronic states (2 atoms): 14 s on 8 vCPUs (AMD EPYC).", "ωB97M-V single point of a molecule in our DFT code, with a search for lower electronic states (2 atoms): 43 s on 8 vCPUs (AMD EPYC).", "rev-vdW-DF2 single point in our DFT code, with a search for lower electronic states (114 atoms): 88 s on 16 vCPUs (AMD EPYC).", "RPBE single point in our DFT code, with a search for lower electronic states (114 atoms): 181 s on 16 vCPUs (Intel Xeon).", "HSE06-D3(BJ) single point in our DFT code, with a search for lower electronic states (114 atoms): 25 s on one H100.", "ωB97M-V single point in our DFT code, with a search for lower electronic states (114 atoms): 4,225 s on 16 vCPUs (AMD EPYC 9755).", "rev-vdW-DF2 single points on 3 structures in our DFT code, with a search for lower electronic states (114 atoms): 334 s on 16 vCPUs (AMD EPYC).", "RPBE single points on 3 structures in our DFT code, with a search for lower electronic states (114 atoms): 213 s on 16 vCPUs (AMD EPYC).", "HSE06-D3(BJ) single points on 3 structures in our DFT code, with a search for lower electronic states (114 atoms): 74 s on one H100.", "ωB97M-V single points on 3 structures in our DFT code, with a search for lower electronic states (114 atoms): 193 s on one H100.", "r²SCAN+rVV10 force constants by finite differences in our DFT code, 4 runs (112 to 114 atoms): 630 to 1,551 s each on 16 vCPUs (AMD EPYC, Intel Xeon Platinum 8488C).", "r²SCAN+rVV10 force constants by finite differences in our DFT code (2 atoms): 29 s on 8 vCPUs (AMD EPYC)."]}